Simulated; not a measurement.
{"formula": "Cu3(TeO3)2Br2", "space_group": "C2/m", "property": "band gap", "method": {"name": "HSE06, without phonons or spin–orbit coupling, but for the values that name the coupling", "program": "dft", "known_error": "In our tests on nine magnetic oxides of copper, HSE06's gap was always wider than the measured one, by 1.4 eV on average."}, "notes": ["Whether the gap is direct is judged in the zone of the magnetic cell, which is twice as large as the crystal's primitive cell and folds its bands.", "Excitations within a partly filled d shell can absorb light far below this gap.", "That is with the moments along c, and is only an estimate, since a magnet's band edges may be other states in the two methods.", "The remaining notes are on the crystal's structure and ground state.", "r²SCAN binds monovalent Cu in oxides too weakly against divalent Cu and the metal, by about 0.1 eV for each Cu atom in our test against measurement. So it makes Cu₂O unstable against CuO and Cu, though the real one is stable. r²SCAN binds monovalent Cu in halides too weakly against divalent Cu and the metal, by 0.3 to 0.5 eV for each Cu atom in our tests against measurement. So it makes the real CuCl, CuBr and CuI unstable, and halides with less Cu too stable.", "r²SCAN+rVV10 can choose the wrong magnetic order, or give one to a crystal that really has none."], "structure": {"cell": {"a": 9.304, "b": 6.239, "c": 8.133, "beta": 107.83}, "sites": [["Cu", "2a", 0, 0, 0], ["Cu", "4i", 0.4119, 0, 0.1358], ["Te", "4i", 0.1621, 0, 0.7361], ["Br", "4i", 0.2899, 0, 0.3623], ["O", "4i", 0.3611, 0, 0.8715], ["O", "8j", 0.0836, 0.1961, 0.869]], "relaxed_in": "r²SCAN+rVV10", "starting_structure": "a measured one from the Crystallography Open Database"}, "values": {"band_gap_eV": 3.05, "gap_type": "indirect", "least_direct_gap_eV": 3.29, "band_gap_with_spin_orbit_eV": 3.04, "sizes_of_the_largest_moments_within_atomic_spheres_μB": {"Cu": 0.73}}, "ground_state": {"method": "r²SCAN+rVV10", "program": "dft", "energy_above_hull_meV_per_atom": 6, "band_gap_eV": 1.0, "band_gap_with_spin_orbit_eV": 0.99, "magnetic_order": "antiferromagnetic"}, "notes_on_the_results": {"notes": ["The gap with spin–orbit coupling is HSE06's, less the 0.01 eV that the coupling takes from the gap in r²SCAN+rVV10 on this structure."]}, "run_times": {"this_property": ["HSE06 single point with band energies (26 atoms, 18 k-points, bands at 9 k-points, spin-polarised): 1.8 min on 16 vCPUs (AMD EPYC)."]}}